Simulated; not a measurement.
{"step": "RuH2* + H* → RuH* + H2*", "face": "CsCl-type RuSi(110)", "about": "Part of a network of reactions for the thermal atomic layer deposition of RuSi on itself. The slab was cut from the crystal at rev-vdW-DF2's lattice (a = 2.931 Å), and is 6.3 Å thick, with its lowest 50% of atoms held and Ru and Si outermost. In rev-vdW-DF2 it had the lowest surface energy of 8 endings of 5 low-index faces that aren't polar, each in its smallest cell, at chemical potentials midway between those of the film's equilibria with its two neighbouring solids. In rev-vdW-DF2's tests of this slab with Cl, CO and an adatom, a finer k-mesh than the energies' moved an energy of adsorption by up to 0.03 eV (1.5%), a wider cell (where the site was the same) by 0.02 eV (1.1%), and more held layers by 0.04 eV (2.2%), where the percentages are of those energies' mean size. The film is taken to be this form of the crystal, though it may grow in another, or be amorphous.", "method": "Plane-wave PAW DFT in our DFT code. rev-vdW-DF2 made the structures and vibrations, from starts that learned potentials proposed, and r²SCAN+rVV10, optB88-vdW and RPBE are single points on those structures. optB88-vdW is close kin to rev-vdW-DF2, so their agreement shows little, and RPBE has no dispersion, so it binds large fragments too weakly. A star marks what is adsorbed. Each fragment is alone in its cell on a clean face, where a film that grows is crowded and rough. Energies are electronic, with no zero-point energy unless they say so. The slab is Ru32Si32, with its lowest 32 atoms held, in a cell of 0.97 nm² by 22.5 Å, with a dipole correction. Its k-mesh is 2×2 shifted for structures and 3×3 for energies, which are extrapolated from a Gaussian smearing of 0.2 eV. Each energy had a search for lower electronic states. rev-vdW-DF2's also tested for a magnet, and the other methods have spin only where it found one. Wavenumbers are with the slab held still, so by the reduced mass the stretch of a bond to one of its atoms is too low, by up to about half where that atom is much the lighter. Reactants and products are each at their lowest found, and apart, from runs that aren't among those timed here. For a metal complex that any cycle doses, a whole silane, H2, O2, O3 and N2O, that is only among the forms in which it lands from the gas. Atoms count as bonded within 1.22 times the sum of their covalent radii plus 0.1 Å, and hollows of different stacking aren't told apart.", "search": "The learned potential PET-MAD began 36 scans and 80 guesses with the bonds half made, and refined the lowest. DFT tried 1 of the lowest paths, and a lower one may exist. Moves between sites and conformers are taken to be faster than the step. One calculator jumped between all these structures, which is the likely cause of any warning on its trajectory's energy.", "known_errors": ["Against 15 barriers of small molecules on Ru, Rh, Ir and NiAl, derived from measurements (three are those of functionals that match molecular beams, one of them RPBE), the mean absolute error was 0.41 eV (46% of the mean size) in rev-vdW-DF2, 0.50 (55%) in r²SCAN+rVV10, 0.35 (39%) in optB88-vdW and 0.16 (18%) in RPBE. On average rev-vdW-DF2 put the 7 from the gas 0.56 eV (77%) too low, the 5 splittings on the surface 0.29 eV (31%) too low and the 3 recombinations 0.28 eV (22%) too high. In rev-vdW-DF2, 29 differences between them of over 0.2 eV (0.87 on average) were 58% off, and 86% had the right sign. So rev-vdW-DF2 missed our pass mark (0.2 eV and 25%, with differences under 50% off and 85% right in sign). RPBE met it. Trends between faces are barely tested. No measured case had a halogen, a precursor or a large ligand, or was on Mo or a silicide.", "In all 26 whole reactions that were checked against tabulated enthalpies (of metal halides, carbonyls and RuO₄), all four methods put the way from the gaseous precursor to the film too far uphill, by a mean 1.6 to 1.9 eV a molecule (47% to 57% of the mean size). Their spread doesn't show this error, and how it's shared among the steps is unknown.", "A random 162 steps were searched again on PET-MAD alone, about three times as hard and from another seed. In rev-vdW-DF2 its top was over 0.1 eV lower (about 14% of a typical barrier) in 24, and that much higher in 11. Only 10 of the lower ones were converged saddles that lead to the products, and those were at most 0.5 eV lower.", "As a test of the program alone, VASP made r²SCAN+rVV10 single points on the same structures for 1099 steps of smaller fragments without spin. Its barriers differed from our DFT code's by a mean 0.004 eV (0.6% of their mean size), and by at most 0.03."], "outcome": "On the lowest proposed path DFT couldn't converge this step's saddle, so the barrier is only an estimate, which may be too high or too low. The top is no stationary point: DFT relaxed it with its reacting coordinates held where PET-MAD's path was highest, and with springs on any other bond within the adsorbate that was about to part. ", "reaction_energy_eV": {"rev-vdW-DF2": 0.5, "r²SCAN+rVV10": 0.51, "optB88-vdW": 0.51, "RPBE": 0.43, "range": "0.08 eV, 16% of their mean size (0.01 eV without RPBE)", "signs": "agree"}, "in_rev-vdW-DF2": {"apart": {"RuH2*": "Ru to 2 Ru and 2 Si; H to 1 Ru (×2)", "H*": "H to 1 Ru", "RuH*": "Ru to 2 Ru and 2 Si; H to 1 Ru", "H2*": "H to 1 Ru (×2)"}, "at_the_top": {"bonds_to_the_slab_Å": {"Ru1–Si(s)": [2.18, 2.36], "Ru1–Ru(s)": [2.62, 2.88], "H2–Ru(s)": [1.89], "H3–Ru(s)": [1.76], "H4–Ru(s)": [1.63]}, "own_bonds_Å": {"Ru1–H2": 1.73, "Ru1–H3": 2.01}, "bader_charge_e": -1.04, "bader_charges_e": {"Ru1": -0.51, "H2": -0.21, "H3": -0.18, "H4": -0.14}, "work_function_eV": {"clean": 5.14, "with_it": 4.89}, "d_band_centre_of_the_bonded_atoms_when_clean_eV": -1.33, "largest_move_of_a_slab_atom_Å": 0.33, "wavenumbers_cm-1": "109 148 219 272 399 412 455 683 923 1186 1377 1865", "structure_Å": "Ru1 0.00 0.00 1.51; H2 1.66 -0.47 1.65; H3 -1.95 -0.48 1.41; H4 -3.84 -0.78 1.46; Si(s) 1.26 1.47 0.15; Si(s) -0.43 -1.30 -0.19; Ru(s) 2.14 -1.08 -0.08; Ru(s) -1.33 1.51 -0.15; Ru(s) -3.00 -0.96 0.08"}}, "run_times": ["a search for a fragment's poses with the learned potential PET-MAD (67 atoms): 109 s on 16 vCPUs (Intel Xeon).", "a search for a step's saddles with the learned potential PET-MAD (68 atoms): 1,567 s on 16 vCPUs (Intel Xeon).", "rev-vdW-DF2 search for a saddle and its ends in our DFT code, with the learned potential PET-MAD choosing the steps (68 atoms): 824 s on 16 vCPUs (Intel Xeon).", "rev-vdW-DF2 relaxation of a slab in our DFT code (64 atoms): 22 s on 16 vCPUs (AMD EPYC).", "rev-vdW-DF2 single point on a slab in our DFT code, with a search for lower electronic states, 3 runs (64 to 68 atoms): 13 to 236 s each on 16 vCPUs (AMD EPYC, Intel Xeon).", "r²SCAN+rVV10 single point on a slab in our DFT code, with a search for lower electronic states, 2 runs (64 to 68 atoms): 57 to 71 s each on 16 vCPUs (AMD EPYC).", "optB88-vdW single point on a slab in our DFT code, with a search for lower electronic states, 2 runs (64 to 68 atoms): 25 to 82 s each on 16 vCPUs (AMD EPYC, Intel Xeon).", "RPBE single point on a slab in our DFT code, with a search for lower electronic states, 2 runs (64 to 68 atoms): 15 to 18 s each on 16 vCPUs (AMD EPYC).", "rev-vdW-DF2 force constants of an adsorbate by finite differences in our DFT code (68 atoms): 168 s on 16 vCPUs (AMD EPYC)."]}